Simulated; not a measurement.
{"formula": "MnAsS", "space_group": "Pmn2_1", "property": "surface energy and work function", "of": {"face": "(1 1 0)", "termination": "AsS, with Mn at 0.48 Å beneath it as cut"}, "method": {"name": "r²SCAN on a slab", "program": "dft", "known_error": "In our r²SCAN tests on four faces of Fe and Ni, work functions were 0.25 to 1.0 eV too low, and Fe's mean surface energy matched measurement; other magnets' are untested."}, "notes": ["The slab was started in the crystal's magnetic order, and no other was tried at the face.", "The surface stress is rough: in our test on one face of a metal, it went from 0.8 to 1.9 N/m with the mesh and the thickness.", "The moments are sizes, for each element's outermost atoms, however deep those lie. Each is within a sphere whose radius is about 0.4 of its atom's shortest bond, so a change in that bond at the face changes the value by that alone.", "The cut breaks 5.3 Mn–As (2.57 Å) and 5.3 Mn–S (2.50 Å) bonds per nm², for the two new faces together.", "The slab is bare and stoichiometric. A learned potential (PET-OMat) chose its cut and starting positions, from which r²SCAN relaxed it. A reconstruction may have been missed, and no other thickness was tried.", "The remaining notes are on the crystal's structure and ground state.", "r²SCAN can give a metal moments that are too large, or that the real one lacks, and can choose the wrong order.", "r²SCAN's large moments on Mn made several metals' volumes over 5% too large in our tests."], "caution": "The crystal's structure or ground state is in some doubt; see the notes after the results.", "values": {"surface_energy_J_per_m2": 0.47, "work_function_eV": 4.61, "tensile_surface_stress_averaged_over_directions_N_per_m": 1.3, "outer_atoms_move_out_from_slab_middle_A": {"As": 0.01, "S": 0.07}, "moment_within_spheres_of_topmost_atoms_μB": {"Mn": 3.78}, "their_moment_within_spheres_in_the_crystal_μB": {"Mn": 3.79}}, "structure": {"cell": {"a": 3.696, "b": 4.997, "c": 6.098}, "sites": [["Mn", "2a", 0, 0.2307, 0], ["As", "2a", 0, 0.4391, 0.3862], ["S", "2a", 0, 0.0742, 0.615]], "relaxed_in": "r²SCAN", "starting_structure": "a calculated one from the Alexandria database", "slab": {"atoms": 60, "thickness_A": 14.9, "surface_cell": {"a": 6.1, "b": 12.43, "gamma": 90.0}}}, "ground_state": {"method": "r²SCAN", "program": "dft", "energy_above_hull_meV_per_atom": 219, "magnetic_order": "antiferromagnetic"}, "notes_on_the_results": {"notes": ["The remaining notes are on the crystal's structure and ground state.", "The crystal's relaxation moved far from the starting structure.", "Another structure of this formula, one built by analogy with a form of CoAsS, in space group Pca2_1, lies 10 meV per atom below the crystal."]}, "run_times": {"this_property": ["The learned potential PET-OMat, first guess at the structure, which DFT may not use (12 atoms): 10 s on 4 vCPUs (AMD EPYC).", "The learned potential PET-OMat, screening and relaxations of candidate slabs, 3 runs (at most 96 atoms): from 54 s (1 face) to 3.8 min (13 faces) on 16 vCPUs (AMD EPYC), summing to 6.0 min.", "r²SCAN relaxation in a fixed cell, 3 runs (spin-polarised, cell with vacuum): from 41 s (24 atoms, 40 k-points, 5 steps) to 2.2 min (24 atoms, 60 k-points, 11 steps) on 16 vCPUs (AMD EPYC), summing to 5.1 min.", "r²SCAN single point, 6 runs (spin-polarised): from 26 s (12 atoms, 945 k-points) to 2.9 min (60 atoms, 45 k-points, cell with vacuum) on 16 vCPUs, summing to 6.6 min.", "Together these used 4.7 vCPU-hours.", "These runs were for 3 cuts of its faces together."]}}